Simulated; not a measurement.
{"formula": "K2LiAsF6", "space_group": "Fm-3m", "property": "band gap", "method": {"name": "HSE06, without phonons or spin–orbit coupling, but for the values that name the coupling", "program": "dft"}, "notes": ["HSE06's band edges were sought on its k-mesh, at points where the ground state's bands lie at or near their edges, and where its own levels pointed to a narrower gap. So a place that symmetry doesn't fix is usually taken from those bands, and is only rough.", "The change that spin–orbit coupling makes to the gap is from HSE06 made self-consistent with it.", "Coordinates of k are in the reciprocal axes of the conventional cell."], "values": {"band_gap_eV": 5.98, "gap_type": "indirect", "valence_top_at": "X", "conduction_bottom_at": "near k = (0.33, 0.33, 0.33)", "least_direct_gap_eV": 6.3, "least_direct_gap_at": "L", "band_gap_with_spin_orbit_eV": 5.85, "conduction_bottom_with_spin_orbit_at": "Γ", "least_direct_gap_with_spin_orbit_eV": 6.28}, "structure": {"cell": {"a": 8.173}, "sites": [["K", "8c", 0.25, 0.25, 0.25], ["Li", "4a", 0, 0, 0], ["As", "4b", 0.5, 0.5, 0.5], ["F", "24e", 0.2492, 0, 0]], "relaxed_in": "r²SCAN", "starting_structure": "a calculated one from the Open Quantum Materials Database"}, "ground_state": {"method": "r²SCAN", "program": "dft", "energy_above_hull_meV_per_atom": 76, "band_gap_eV": 5.0, "magnetic_order": "none"}, "notes_on_the_results": {"notes": ["The remaining notes are on the crystal's structure and ground state.", "The crystal's relaxation began in space group I4/m with 10 atoms in the primitive cell, and ended within 0.03 Å of the higher symmetry of space group Fm-3m."], "on_the_method": {"known_error": "In our tests on ten ionic halides to which it gave 4 to 6 eV, HSE06 was 1.1 to 2.6 eV narrower than the measured band gap."}}, "run_times": {"this_property": ["HSE06 single point with band energies (10 atoms, 4×4×4 k-mesh, bands at 2 k-points): 10 s on 16 vCPUs (Intel Xeon).", "r²SCAN+SOC single point with band energies (10 atoms, 4×4×4 k-mesh, with a search for the band edges over many further k-points): 8 s on 16 vCPUs (Intel Xeon).", "HSE06+SOC single point with band energies (10 atoms, 4×4×4 k-mesh, bands at 1 k-point): 68 s on 16 vCPUs (Intel Xeon).", "Together these used 23 vCPU-minutes."]}}